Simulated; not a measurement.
{"formula": "KHfON", "space_group": "Pca2_1", "property": "Bader charges", "method": {"name": "r²SCAN, with Bader's analysis of the density", "program": "our DFT code", "known_error": "In our tests on over 100 crystals, our DFT code's and VASP's mean charges of an element differed by 0.01 e in the median, and by about 0.3 e at most, in perchlorates, where our DFT code's match a calculation with all the electrons."}, "notes": ["A Bader charge is not an oxidation state: in a salt it's usually smaller, and in an alloy it also counts how the atoms share the space.", "Our own script averages the atoms' charges, and gives any maximum of the density on a bond between two like atoms of a non-metal or metalloid to those atoms.", "The values leave out spin–orbit coupling.", "The remaining notes are on the crystal's structure and ground state.", "The gap in r²SCAN is typically 20 to 30% too narrow, by our tests."], "structure": {"cell": {"a": 6.402, "b": 8.356, "c": 5.603}, "sites": [["K", "4a", 0.0733, 0.1286, 0], ["Hf", "4a", 0.087, 0.6032, 0.0301], ["O", "4a", 0.0067, 0.1826, 0.4839], ["N", "4a", 0.1188, 0.5638, 0.391]], "relaxed_in": "r²SCAN", "starting_structure": "a calculated one from the Open Quantum Materials Database"}, "values": {"mean_charges_e": {"K": 0.83, "Hf": 2.36, "O": -1.37, "N": -1.82}, "mean_basin_volumes_Å3": {"K": 21.1, "Hf": 13.1, "O": 21.6, "N": 19.1}}, "ground_state": {"method": "r²SCAN", "program": "our DFT code", "energy_above_hull_meV_per_atom": 74, "magnetic_order": "none"}, "run_times": {"this_property": ["Our DFT code, r²SCAN single point with Bader charges (16 atoms, 144 k-points): 60 s on 4 vCPUs (Intel Xeon)."]}}